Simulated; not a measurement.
{"formula": "Pd5ZnIn4", "space_group": "P4/mmm", "property": "electric field gradients and quadrupole couplings", "method": {"name": "r²SCAN", "program": "our DFT code", "known_error": "In our tests on 74 crystals, 83 quadrupole couplings of various elements lay typically 10% from the measured ones, and within 25% four times in five, though small ones can be far off."}, "notes": ["The gradients are for atoms at rest. Vzz is the tensor's principal value of largest size. A coupling is the size of eQVzz/h, for the isotope's tabulated quadrupole moment Q (Stone, IAEA, INDC(NDS)-0833, 2021). A site's number counts its element's sites in the structure's order.", "Spin–orbit coupling is left out, which can move the gradients at and beside In. In our tests it moved some heavy elements' by next to nothing, and Bi's in Bi₂Se₃ by over half."], "caution": "Some of these results are doubtful; see the notes after them.", "values": {"sites": {"Pd1": {"Vzz_1e21_V_per_m2": 1.81, "asymmetry": 0.0, "isotope": "105Pd", "quadrupole_coupling_size_MHz": 28.9, "highest_NQR_line_MHz": 8.68}, "Pd2": {"Vzz_1e21_V_per_m2": 1.87, "asymmetry": 0.0, "isotope": "105Pd", "quadrupole_coupling_size_MHz": 29.8, "highest_NQR_line_MHz": 8.93}, "Pd3": {"Vzz_1e21_V_per_m2": -1.21, "asymmetry": 0.0, "isotope": "105Pd", "quadrupole_coupling_size_MHz": 19.4, "highest_NQR_line_MHz": 5.81}, "Zn": {"Vzz_1e21_V_per_m2": 0.83, "asymmetry": 0.0, "isotope": "67Zn", "quadrupole_coupling_size_MHz": 2.45, "highest_NQR_line_MHz": 0.736}, "In1": {"Vzz_1e21_V_per_m2": -0.47, "asymmetry": 0.0, "Vzz_axis": "along c", "isotope": "115In", "quadrupole_coupling_size_MHz": 8.69, "highest_NQR_line_MHz": 1.45}, "In2": {"Vzz_1e21_V_per_m2": -0.61, "asymmetry": 0.0, "Vzz_axis": "along c (towards a neighbouring Zn)", "isotope": "115In", "quadrupole_coupling_size_MHz": 11.4, "highest_NQR_line_MHz": 1.9}}}, "structure": {"cell": {"a": 3.199, "c": 16.347}, "sites": [["Pd", "1a", 0, 0, 0], ["Pd", "2g", 0, 0, 0.2072], ["Pd", "2g", 0, 0, 0.4119], ["Zn", "1d", 0.5, 0.5, 0.5], ["In", "2h", 0.5, 0.5, 0.1035], ["In", "2h", 0.5, 0.5, 0.3103]], "relaxed_in": "r²SCAN", "starting_structure": "a calculated one from the Alexandria database"}, "ground_state": {"method": "r²SCAN", "program": "our DFT code", "energy_above_hull_meV_per_atom": 21, "magnetic_order": "none"}, "notes_on_the_results": {"notes": ["At In2, a coarser mesh of k-points changes the gradient by 9%.", "By Löwdin's projections, In1's p orbital along the axis of Vzz holds 0.73 electrons, and the two across it 0.72 each on average; In2's p orbital along the axis of Vzz holds 0.81 electrons, and the two across it 0.73 each on average. These counts move charge from anions to cations, so they compare only between sites with like neighbours, and to about 0.03 electron. In our tests an imbalance of under 0.2 electron followed the gradient poorly.", "The gradient at Pd1, Pd2 and Pd3 is what is left of large parts that cancel. In our repeats of gradients over 0.3 × 10²¹ V/m² that passed our other checks, our DFT code's and VASP's sizes differed by over a quarter at 3 of 36 sites of Pd and 12 of 55 of Pt.", "At Pd1, Pd2, Pd3 and Zn, a coarser mesh of k-points may change the gradient by up to a quarter, or by 0.04 × 10²¹ V/m² where it is small."]}, "run_times": {"this_property": ["Our DFT code, r²SCAN single point with electric field gradients, 2 runs (10 atoms): 9 s (1,176 k-points) and 18 s (2,352 k-points) on 16 vCPUs (AMD EPYC).", "Our DFT code, r²SCAN single point (10 atoms, 484 k-points): 28 s on 4 vCPUs (AMD EPYC).", "Together these used 9.1 vCPU-minutes."]}}